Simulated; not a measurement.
{"formula": "Tl2PaSb2Se6", "space_group": "C2/m", "property": "effective masses", "method": {"name": "r²SCAN+rVV10 without spin–orbit coupling or phonons, as the bare bands' conductivity masses, averaged over each edge's carriers at 300 K", "program": "The DFT code and BoltzTraP2 26.3.1", "known_error": "We have no test on magnets or on bands as narrow as its holes', whose masses depend strongly on the functional, and whose real carriers often hop as small polarons."}, "notes": ["A carrier's mass is the harmonic mean over directions.", "The distance to the next band is the least at one k-point, among the states within 0.1 eV of the edge.", "The masses are averaged over magnetic domains.", "The moments are held in their order, which a real crystal may have lost at 300 K. Another order, even of nearly the same energy, can halve or double a heavy mass.", "Values are capped at 50 mₑ. A heavier mass is only rough, and the interpolation's noise can make it far too light.", "In reality an actinide's 5f bands are much changed by spin–orbit coupling and by correlation, which are left out, so the figures for any edge that is made of them are only a rough guide.", "The remaining notes are on the crystal's structure and ground state.", "Few compounds of Pa have been made, so a missing competing phase is likelier than usual.", "A partly filled 5f shell has several states in r²SCAN, and a calculation can end in one that is up to 0.1 eV per atom above the lowest, with another gap and another ranking of the magnetic orders.", "r²SCAN puts the filled 5f levels of protactinium too high and the empty ones too low, so the real gap may be much wider than r²SCAN's.", "The ground state's band edges weren't searched for again with spin–orbit coupling, so its gap with that may be too wide. The ground state's two gaps alone don't show whether spin–orbit coupling has inverted the bands.", "With spin–orbit coupling a gap in r²SCAN+rVV10 is usually too narrow, unless the bands are inverted, so it needn't be nearer the real one than the gap without.", "r²SCAN+rVV10 can choose the wrong magnetic order, or give one to a crystal that really has none."], "caution": "Some of these results are doubtful; see the notes after them.", "values": {"electron_mass_mₑ": 0.62, "electron_masses_by_direction_mₑ": {"at 14° from [10−1]": 0.34, "along b": 0.91, "at 7° from [101]": 1.3}, "electron_density_of_states_mass_mₑ": 1.7, "effective_density_of_conduction_states_at_300_K_per_cm3": 5.4e+19, "distance_to_the_next_conduction_band_of_its_spin_eV": 0.0, "hole_mass_mₑ": "over 50", "hole_masses_by_direction_mₑ": {"at 8° from a": "over 50", "along b": "over 50", "at 8° from the normal to the ab plane": "over 50"}, "hole_density_of_states_mass_mₑ": 20, "effective_density_of_valence_states_at_300_K_per_cm3": 2.3e+21, "distance_to_the_next_valence_band_of_its_spin_eV": 1.1}, "structure": {"cell": {"a": 7.169, "b": 12.55, "c": 7.958, "beta": 107.79}, "sites": [["Tl", "4g", 0, 0.1649, 0], ["Pa", "2c", 0, 0, 0.5], ["Sb", "4h", 0, 0.3317, 0.5], ["Se", "4i", 0.2634, 0, 0.2899], ["Se", "8j", 0.236, 0.166, 0.7084]], "relaxed_in": "r²SCAN+rVV10", "starting_structure": "a calculated one from the Alexandria database"}, "ground_state": {"method": "r²SCAN+rVV10", "program": "dft", "energy_above_hull_meV_per_atom": 45, "magnetic_order": "antiferromagnetic"}, "notes_on_the_results": {"notes": ["Spin–orbit coupling, which is left out, takes much of r²SCAN+rVV10's gap, so the real masses may be far from these, and even several times lighter.", "Holes: 380 mₑ at 8° from a, 670 along b and 760 at 8° from the normal to the ab plane, with a harmonic mean of 550. Their density-of-states mass, with all bands and valleys, is 20.4 mₑ. At the edge's own wavevector, the next band of its spin lies 1.21 eV lower. Among the states within 0.1 eV of the edge, that vertical distance falls to about 1.10 eV.", "The gap of these bands, 0.54 eV, is well under HSE06's, 1.86, so their edges may be other states than the real ones, or have other shapes.", "The magnetic cell is twice as large as the crystal's primitive cell. That folds the bands, so the next band can be the same one, brought from another wavevector.", "The remaining notes are on the crystal's structure and ground state.", "The ground state's moments on protactinium are the spins alone, without the orbital moments that spin–orbit coupling brings. The real moments on protactinium, and their order, may be quite different, or they may vanish."]}, "run_times": {"this_property": ["r²SCAN+rVV10 single point with band energies, 7 runs (22 atoms, 60 k-points, spin-polarised): from 93 s (bands at 1 k-point) to 6.1 min (bands at 320 k-points) on 16 vCPUs (Intel Xeon), summing to 30 min.", "BoltzTraP2, band interpolation and Boltzmann transport (22 atoms, 14 bands, 728 irreducible k-points): 44 s on 4 vCPUs (AMD EPYC).", "Together these used 8.1 vCPU-hours."]}}